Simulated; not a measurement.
{"formula": "SrCuAu4Zn2", "space_group": "R-3m", "property": "optical response and colour of a metal", "method": {"name": "r²SCAN", "program": "dft", "known_error": "In our tests on 21 metals, its reflectance near 633 nm missed the measured one by 4 percentage points in the median, but by 19 to 28 in copper, TiN and AuAl₂, and in an earlier test by 38 in VN."}, "notes": ["The spectrum is that of independent particles, without local fields or spin–orbit coupling. The free electrons' damping isn't calculated, but taken as 0.1 eV. The transitions between bands are smeared by 0.1 eV, and their lifetimes, which would smooth peaks and dips, are left out.", "A reflectance is a flat surface's at normal incidence, and the colour is that of its mirror reflection in daylight. They and ε are means over polarisations. The film is free-standing and has that mean ε, and the sunlight is AM1.5G. The sphere is far smaller than the wavelength, and a value for a range is a mean over photon energy.", "r²SCAN puts the filled d bands of Au too high, so any transitions from them begin too low, in a true metal by some tenths of an eV.", "The lowest plasmon is taken as the first energy at which ε₁ rises through zero with an ε₂ under 2, or under 5 if that zero is sharp."], "structure": {"cell": {"a": 4.392, "c": 27.576}, "sites": [["Sr", "3a", 0, 0, 0], ["Cu", "3b", 0, 0, 0.5], ["Au", "6c", 0, 0, 0.1347], ["Au", "6c", 0, 0, 0.4061], ["Zn", "6c", 0, 0, 0.2355]], "relaxed_in": "r²SCAN", "starting_structure": "a calculated one from the Alexandria database"}, "values": {"unscreened_plasma_energy_of_free_electrons_eV": 5.82, "least_unscreened_plasma_energy_over_polarisations_eV": 3.1, "polarisation_of_plasmon_and_onset": "across c", "lowest_plasmon_eV": null, "interband_onset_eV": null, "reflectance_percent": {"450 nm": 67, "550 nm": 75, "633 nm": 77, "650 nm": 77}, "permittivity_at_633_nm": {"ε1": -15, "ε2": 18}, "interband_ε2": {"0.5 eV": 36, "0.75 eV": 48, "1 eV": 39, "1.25 eV": 32, "1.5 eV": 28, "2 eV": 16, "3 eV": 5.3, "5 eV": 3.5}, "plasmonic_quality_−ε1/ε2_at_633_nm": 0.85, "colour_CIELAB": {"L*": 89, "a*": 0, "b*": 6, "C*": 6}, "sunlight_absorbed_by_an_opaque_piece_percent": 27, "daylight_through_a_10_nm_film_percent": 27, "width_of_hyperbolic_range_eV": 0.0, "absorption_of_a_small_sphere_in_water_um2_per_um3": {"400 to 700 nm": 24, "700 to 1350 nm": 2.6}, "mean_interband_ε2_from_800_to_2500_nm": 38}, "ground_state": {"method": "r²SCAN", "program": "dft", "energy_above_hull_meV_per_atom": 95, "magnetic_order": "none"}, "notes_on_the_results": {"notes": ["The free electrons' plasma energy is 5.82 eV (6.8 across c and 3.1 along c). The plasmon is given for light polarised across c, where the crystal conducts best. That polarisation's ε₁ first rises through zero at 5.45 eV, but with an ε₂ of 3.6 that is too damped to count as a plasmon. With such a loss a zero counts only if its width is under a fifth of its energy, and this one's width is 3.74 eV. That polarisation has no plasmon up to 23 eV.", "Up to 8 eV, the mean ε₂ of the transitions between bands has local peaks of 52 at 0.7 eV, 6.5 at 3.5 eV and 4.2 at 5.9 eV. For light polarised across c, the ε₂ of the transitions between bands is already over 1 at 0.3 eV, the lowest energy that is looked at, so no onset is given.", "At 633 nm, by axis, ε is −18 + 8.8i across c and −8.1 + 35i along c. Depending on the polarisation, it reflects 83% across c and 66% along c, a contrast of 16 points by the unrounded values.", "Between 0.5 and 5 eV, a small sphere of it in water absorbs with its most prominent peak at 4.24 eV, where its cross-section for each volume is 101 μm² per μm³ and ε is −2.4 + 3.7i for the polarisation that absorbs most. The sphere's plasmon needs ε₁ near −3.5 and a small ε₂.", "From 0.44 eV to 1.71 eV, ε₁ is negative for one polarisation and positive for another, and that is the widest of several such stretches. But to count as hyperbolic it has to be larger in size than ε₂ in both, and no such range is 0.05 eV wide. Within that stretch it comes nearest at 0.56 eV, where ε is −98 + 82i across c and 22 + 27i along c."]}, "run_times": {"this_property": ["r²SCAN single point with independent-particle optics (8 atoms, 400 k-points, 116 bands, k·p interpolation between the k-points): 62 s on 4 vCPUs (AMD EPYC)."]}}